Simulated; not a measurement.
{"material": "amorphous Si₅₁B₃₄Y₁₅ oxynitride with 51% N", "family": "silicate glasses and oxynitrides", "design": {"base": "Si", "second": "B", "second_percent": 34, "third": "Y", "third_percent": 15, "fourth": null, "fourth_percent": 0, "nitrogen": 51}, "nominal_atomic_percent": {"B": 14.18, "N": 29.74, "O": 28.57, "Si": 21.26, "Y": 6.25}, "method": "One cell of this glass, which learned potentials quenched from the melt and DFT then relaxed. One cell's values scatter about the glass's. Springs kept the hot anions from pairing. So fast a quench leaves more disorder than a real glass has, and the composition may really crystallise or unmix. VASP then calculated the cells in r²SCAN+rVV10 at one k-point, without spin. A cell counts as relaxed if no force is over 0.15 eV/Å. A learned potential proposes how the ions follow a strain or a field, and directions in which it slides are pinned. That can leave one cell's modulus a fifth too high. The moduli are Voigt's averages, an upper bound. Neighbours are counted within 1.32 times the cation's usual distance to its three nearest anions, and their means are over the cations. The mean bond length averages each kind of bond's median. The formation energy is from the elements' crystals and molecules, whose runs had their own cutoff and k-meshes, with no correction. The electrons' responses are plain r²SCAN's. The spectrum is of independent electrons on a finer mesh, with the empty bands raised by HSE06's shift. Tauc's line is fitted where α is 30,000 to 200,000 per cm, and no gap is given where it ends well below the cells' lowest transitions. The index is at 633 nm, from ε∞ in a finite field, with that spectrum's dispersion.", "check_against_measurements": {"summary": "Against measurements on dense films and bulk glasses of oxides and oxynitrides, this method's mean error, and its root-mean-square error in a change, were: density 1% low and 5% (45 cases); Young's modulus 18% low and 21% (29 cases); index 1% high and 3% (34 cases); dielectric constant κ 3% low and 37% (76 cases); Tauc gap 13% low and 23% (31 cases, and 1 with no value). Over amorphous materials of all sorts, they were 1% high and 2% for 50 bond lengths, and 1% high and 13% for 53 coordination numbers. No formation energy or thermal conductivity was compared.", "properties": {"density": {"bar": "met", "least_change_taken_as_resolved": "12%"}, "Young's modulus": {"bar": "missed, with an error in a change of 21% (23% among films), against a bar of 11% and 64% for predicting no change", "least_change_taken_as_resolved": "26%"}, "refractive index": {"bar": "missed, with an error in a change of 4.1% among films, against a bar of 3.5% and 19% for predicting no change", "least_change_taken_as_resolved": "7%"}, "dielectric constant κ": {"bar": "missed, with an error in a change of 37% (45% among films), against a bar of 15% and 90% for predicting no change", "least_change_taken_as_resolved": "45%"}, "Tauc gap": {"bar": "missed, with an error in a change of 23%, against a bar of 9% and 39% for predicting no change", "least_change_taken_as_resolved": "26%"}, "mean bond length": {"bar": "missed, with an error in a change of 2.7% among films, against a bar of 2% and 22% for predicting no change", "least_change_taken_as_resolved": "4%"}, "mean coordination number": {"bar": "missed, with an error in a change of 13% (15% among films), against a bar of 10% and 69% for predicting no change", "least_change_taken_as_resolved": "17%"}}}, "caution": "Some of these results are doubtful; see the notes after them.", "atoms_in_the_cell": {"B": 14, "N": 29, "O": 28, "Si": 20, "Y": 7}, "density_g_per_cm3": 3.228, "youngs_modulus_gpa": 133.487, "mean_coordination": 4.171, "mean_bond_length_angstrom": 1.847, "formation_energy_ev_per_atom": -2.036, "static_dielectric_constant": 9.046, "refractive_index": 1.869, "tauc_gap_ev": 4.572, "bulk_modulus_gpa": 100.269, "shear_modulus_gpa": 52.22, "electronic_dielectric_constant": 3.404, "hse06_gap_between_levels_at_gamma_ev": 4.465, "failures": [], "structure_from_the_learned_potential": {"cubic_cell_side_angstrom": 10.4, "positions_angstrom": {"B": [[4.627, 10.127, 4.05], [6.276, 8.168, 3.588], [8.57, 3.95, 7.209], [0.917, 6.639, 5.2], [7.74, 8.155, 7.482], [1.736, 3.777, 4.263], [8.476, 1.97, 2.582], [9.115, 9.013, 9.424], [3.822, 6.126, 6.483], [7.655, 1.63, 6.751], [8.208, 8.23, 5.147], [9.963, 4.932, 4.615], [4.815, 3.828, 0.821], [8.48, 0.158, 0.989]], "N": [[7.972, 8.35, 8.876], [8.542, 0.916, 7.56], [9.04, 3.077, 1.746], [10.391, 5.796, 5.716], [8.012, 5.243, 7.209], [4.376, 3.01, 6.527], [6.461, 8.421, 6.964], [0.035, 1.642, 9.829], [9.777, 3.445, 7.765], [10.399, 6.052, 8.43], [7.432, 1.865, 3.577], [8.489, 9.683, 4.738], [4.119, 8.669, 8.438], [8.821, 7.852, 6.485], [8.624, 5.93, 0.522], [5.332, 2.518, 1.114], [5.951, 9.594, 3.89], [10.318, 9.45, 8.858], [4.62, 6.017, 7.727], [0.575, 7.296, 0.5], [9.016, 0.621, 2.227], [2.179, 9.366, 6.522], [4.076, 7.404, 5.853], [0.414, 4.342, 10.265], [6.529, 1.0, 6.036], [7.421, 7.415, 4.205], [4.385, 1.134, 4.377], [8.875, 9.215, 0.537], [1.738, 7.41, 4.582]], "O": [[2.462, 6.36, 2.096], [4.303, 0.454, 7.22], [3.056, 5.192, 5.901], [7.353, 3.692, 10.289], [1.715, 3.056, 5.468], [0.504, 0.323, 4.234], [5.881, 5.034, 4.504], [6.085, 2.021, 8.883], [5.136, 6.924, 10.15], [10.123, 8.619, 2.805], [4.69, 4.325, 9.834], [2.687, 6.151, 9.802], [2.883, 3.706, 3.565], [5.691, 9.384, 0.115], [1.29, 2.289, 1.716], [5.574, 7.46, 2.673], [8.647, 4.871, 4.335], [7.559, 0.894, 0.235], [1.043, 9.951, 0.937], [4.583, 4.673, 1.824], [2.067, 3.976, 7.953], [7.653, 3.019, 6.642], [7.145, 5.024, 2.366], [3.148, 8.407, 0.626], [2.416, 0.158, 9.146], [3.461, 9.342, 3.991], [0.538, 4.341, 3.852], [0.774, 1.233, 7.294]], "Si": [[2.23, 7.041, 0.718], [2.808, 8.473, 5.281], [8.131, 4.449, 1.162], [10.125, 5.975, 10.181], [9.937, 1.785, 8.148], [4.825, 1.463, 6.028], [9.656, 10.03, 3.479], [5.013, 7.751, 7.275], [10.397, 8.707, 1.205], [7.109, 0.396, 4.488], [0.138, 2.829, 0.727], [4.444, 8.494, 10.096], [4.18, 5.804, 9.396], [7.265, 5.641, 3.925], [0.58, 4.404, 8.532], [6.57, 2.223, 0.018], [2.818, 3.635, 6.542], [3.077, 9.919, 7.809], [0.891, 0.125, 9.762], [9.339, 6.27, 7.078]], "Y": [[6.479, 10.257, 8.462], [2.197, 1.242, 3.248], [6.022, 4.026, 7.81], [7.122, 7.594, 0.686], [5.465, 3.063, 3.331], [3.887, 5.986, 3.483], [10.346, 9.855, 6.536]]}}, "structure_relaxed_by_dft": {"cubic_cell_side_angstrom": 10.405, "positions_angstrom": {"B": [[4.625, 10.09, 4.037], [6.311, 8.156, 3.561], [8.554, 3.934, 7.244], [0.802, 6.724, 5.333], [7.72, 8.122, 7.46], [1.799, 3.836, 4.174], [8.475, 1.949, 2.584], [9.15, 8.992, 9.388], [3.713, 6.134, 6.465], [7.668, 1.619, 6.746], [8.214, 8.195, 5.133], [10.011, 4.943, 4.616], [4.84, 3.841, 0.781], [8.489, 0.146, 0.967]], "N": [[7.994, 8.335, 8.848], [8.547, 0.895, 7.556], [9.059, 3.054, 1.756], [10.396, 5.73, 5.779], [7.986, 5.233, 7.26], [4.359, 3.02, 6.478], [6.42, 8.37, 6.97], [0.047, 1.622, 9.842], [9.754, 3.429, 7.804], [10.39, 6.029, 8.468], [7.43, 1.842, 3.584], [8.48, 9.651, 4.741], [4.045, 8.66, 8.426], [8.805, 7.817, 6.471], [8.652, 5.932, 0.583], [5.361, 2.541, 1.095], [5.955, 9.569, 3.885], [10.372, 9.423, 8.851], [4.517, 6.024, 7.708], [0.6, 7.276, 0.53], [9.0, 0.599, 2.216], [2.301, 9.624, 6.471], [3.967, 7.414, 5.836], [0.427, 4.312, 10.286], [6.542, 0.986, 6.04], [7.445, 7.387, 4.179], [4.378, 1.086, 4.405], [8.891, 9.215, 0.501], [1.376, 7.757, 4.842]], "O": [[2.432, 6.56, 2.296], [4.414, 0.516, 7.335], [2.963, 5.194, 5.857], [7.393, 3.698, 10.289], [1.753, 3.002, 5.334], [0.46, 0.311, 4.236], [5.913, 5.021, 4.532], [6.122, 2.048, 8.86], [5.16, 6.938, 10.077], [10.077, 8.603, 2.788], [4.723, 4.315, 9.782], [2.717, 6.07, 9.977], [2.976, 3.799, 3.52], [5.697, 9.399, 0.066], [1.289, 2.269, 1.775], [5.623, 7.454, 2.615], [8.697, 4.856, 4.322], [7.576, 0.899, 0.204], [1.048, 9.931, 0.937], [4.595, 4.736, 1.741], [2.029, 3.946, 7.897], [7.648, 3.011, 6.645], [7.139, 4.93, 2.398], [3.184, 8.403, 0.638], [2.444, 0.214, 9.181], [3.443, 9.306, 3.939], [0.612, 4.439, 3.82], [0.757, 1.23, 7.284]], "Si": [[2.248, 7.057, 0.819], [2.759, 8.57, 5.292], [8.155, 4.432, 1.178], [10.153, 5.951, 10.228], [9.933, 1.764, 8.158], [4.841, 1.455, 6.039], [9.627, 10.009, 3.475], [4.944, 7.755, 7.255], [10.398, 8.693, 1.201], [7.112, 0.37, 4.49], [0.152, 2.798, 0.752], [4.442, 8.505, 10.067], [4.169, 5.796, 9.399], [7.305, 5.609, 3.932], [0.568, 4.377, 8.549], [6.599, 2.237, 10.402], [2.785, 3.613, 6.481], [3.129, 10.013, 7.838], [0.912, 0.113, 9.773], [9.323, 6.248, 7.115]], "Y": [[6.515, 10.276, 8.447], [2.174, 1.221, 3.349], [5.999, 4.038, 7.779], [7.135, 7.598, 0.636], [5.476, 3.052, 3.316], [4.006, 5.973, 3.443], [0.015, 9.807, 6.508]]}}, "notes_on_the_results": {"known_limit": "Over the 6 cells of amorphous Si₅₁B₃₄Y₁₅ oxynitride with 51% N, 5 of the 85 B atoms have only two neighbours. The learned potential's fast quench often leaves such atoms, so boron's coordination here, and the properties that depend on it, needn't be a real glass's."}, "run_times": ["melt and quench on the learned potential PET-MAD-S 1.6 (with VASP's single points, to correct its pressure), 6 runs (98 to 103 atoms): 3,159 to 7,784 s each on 4 vCPUs (AMD EPYC, Intel Xeon).", "r²SCAN+rVV10 relaxation in VASP, 6 runs (98 to 103 atoms): 177 to 1,131 s each on 16 vCPUs (AMD EPYC, Intel Xeon).", "r²SCAN response to a field in VASP, 4 runs (98 to 103 atoms): 744 to 1,619 s each on 16 vCPUs (AMD EPYC, Intel Xeon).", "r²SCAN+rVV10 force constants in VASP, 4 runs (98 to 103 atoms): 338 to 786 s each on 16 vCPUs (AMD EPYC, Intel Xeon).", "r²SCAN+rVV10 elastic constants in VASP, 6 runs (98 to 103 atoms): 555 to 998 s each on 16 vCPUs (AMD EPYC, Intel Xeon).", "HSE06 levels in VASP, 4 runs (98 to 103 atoms): 126 to 215 s each on 16 vCPUs (AMD EPYC, Intel Xeon).", "r²SCAN optical spectrum in VASP, 4 runs (98 to 103 atoms): 472 to 733 s each on 16 vCPUs (AMD EPYC, Intel Xeon)."]}